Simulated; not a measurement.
{"formula": "Sr6Mg3Zn", "space_group": "P2_1/m", "property": "relaxed structure and formation energy", "method": {"name": "r²SCAN", "program": "dft", "known_error": "On alloys and other crystals with few anions or none in our tests, it missed measured formation enthalpies by 0.05 eV per atom and volumes by 1.5% on average. Its competing phases and elements may have used any of our builds. Put on one zero, their energies agreed within 0.13 meV per atom in nine of ten, but about one magnetic run in fifty ended in another state."}, "notes": ["A learned potential took the relaxation's first steps, and DFT finished it. No distortion of lower symmetry was looked for, except any that an order of spins or orbitals brings, so the crystal may be unstable against one.", "The hull is built from a list of measured and predicted phases of these elements, in the same method. Most of those were relaxed by a learned potential and then loosely by DFT, which in a few left the potential's cell as it was.", "The states at the Fermi level are averaged over about 0.1 eV.", "A label such as Sr1 counts that element's sites, in the structure's order.", "The formation energy is relative to fcc Sr (ferromagnetic in r²SCAN, unlike the real metal; the moments lower that metal by about 8 meV per Sr atom), hcp Mg and hcp Zn.", "Our list of phases has no other structure of this formula, so none was compared."], "structure": {"cell": {"a": 10.196, "b": 5.947, "c": 13.723, "beta": 110.88}, "sites": [["Sr", "2e", 0.0123, 0.25, 0.1445], ["Sr", "2e", 0.2669, 0.25, 0.5048], ["Sr", "2e", 0.4847, 0.25, 0.3372], ["Sr", "2e", 0.5892, 0.25, 0.0876], ["Sr", "2e", 0.7193, 0.25, 0.8471], ["Sr", "2e", 0.9696, 0.25, 0.6486], ["Mg", "2e", 0.2049, 0.25, 0.9559], ["Mg", "2e", 0.3368, 0.25, 0.7741], ["Mg", "2e", 0.8385, 0.25, 0.3552], ["Zn", "2e", 0.6268, 0.25, 0.5903]], "relaxed_in": "r²SCAN", "before_relaxation": {"source": "a calculated one from the Alexandria database", "space_group": "P2_1/m", "cell": {"a": 10.133, "b": 5.988, "c": 13.678, "beta": 111.29}, "sites": [["Sr", "2e", 0.0144, 0.25, 0.1477], ["Sr", "2e", 0.2624, 0.25, 0.5037], ["Sr", "2e", 0.4831, 0.25, 0.3342], ["Sr", "2e", 0.5906, 0.25, 0.0873], ["Sr", "2e", 0.7258, 0.25, 0.8509], ["Sr", "2e", 0.9737, 0.25, 0.6524], ["Mg", "2e", 0.203, 0.25, 0.9563], ["Mg", "2e", 0.3448, 0.25, 0.7756], ["Mg", "2e", 0.8411, 0.25, 0.3573], ["Zn", "2e", 0.6262, 0.25, 0.5926]]}}, "values": {"formation_energy_eV_per_atom": -0.034, "energy_above_hull_meV_per_atom": 56, "cohesive_energy_eV_per_atom": 1.77, "band_gap_eV": 0.0, "states_at_fermi_level_per_eV_per_atom": 0.91, "unenhanced_sommerfeld_coefficient_mJ_per_K2_per_mol_of_atoms": 2.14, "density_g_per_cm3": 2.84, "volume_Å3_per_atom": 38.87, "magnetic_order": "none", "dimensions_of_bonding": 3, "is_polar": false, "nearest_neighbours_Å": {"Mg–Mg": 3.23, "Sr–Zn": 3.25, "Sr–Mg": 3.46}, "neighbours": {"Sr1": "4 Mg (2 at 3.67, 1 at 3.77 and 1 at 3.89 Å) and 8 Sr at 4.01 to 4.69 Å", "Sr2": "3 Zn (1 at 3.43 and 2 at 3.57 Å), 4 Mg (1 at 3.51, 2 at 3.89 and 1 at 4.11 Å) and 7 Sr (6 at 3.72 to 4.17 and 1 at 4.69 Å)", "Sr3": "3 Zn (1 at 3.25 and 2 at 3.45 Å), 3 Mg (1 at 3.53 and 2 at 4.06 Å) and 7 Sr (6 at 3.72 to 4.01 and 1 at 4.60 Å)", "Sr4": "7 Mg at 3.46 to 4.15 Å and 5 Sr at 3.85 to 4.10 Å", "Sr5": "1 Zn at 3.31 Å, 3 Mg (1 at 3.66 and 2 at 3.91 Å) and 6 Sr at 3.97 to 4.11 Å", "Sr6": "1 Zn at 3.30 Å, 5 Mg at 3.52 to 4.04 Å and 5 Sr (2 at 3.93, 2 at 4.07 and 1 at 4.17 Å)", "Mg1": "1 Mg at 3.23 Å and 9 Sr at 3.67 to 4.04 Å", "Mg2": "3 Mg (1 at 3.23 and 2 at 3.60 Å) and 8 Sr at 3.46 to 4.15 Å", "Mg3": "9 Sr at 3.53 to 4.11 Å and 2 Mg at 3.60 Å", "Zn": "8 Sr at 3.25 to 3.57 Å [cube]"}, "lowest_mixture_of_other_formulas": [{"formula": "SrMg2", "space_group": "P6_3/mmc", "share_of_atoms": 0.45, "formation_energy_eV_per_atom": -0.111, "structure_is_from": "the Materials Project"}, {"formula": "Sr", "share_of_atoms": 0.35}, {"formula": "SrZn", "space_group": "Pnma", "share_of_atoms": 0.2, "formation_energy_eV_per_atom": -0.201, "structure_is_from": "the Materials Project"}], "energy_above_that_mixture_meV_per_atom": 56}, "notes_on_the_results": {"notes": ["No moments survive from a start with parallel spins. The first, coarse run had moments, which died in the relaxation."]}, "run_times": {"relaxation_and_ground_state": ["The learned potential PET-MAD, first guess at the structure, which DFT may not use (20 atoms): 12 s on 4 vCPUs (AMD EPYC).", "r²SCAN single point (20 atoms, 12 k-points, spin-polarised): 1.9 min on 4 vCPUs (Intel Xeon).", "r²SCAN single point, 2 runs (20 atoms, 50 k-points, light settings): 8 s and 24 s (spin-polarised) on 16 vCPUs (AMD EPYC).", "r²SCAN relaxation, 3 runs (20 atoms): from 25 s (120 k-points, 4 steps) to 2.2 min (48 k-points, spin-polarised, 6 steps) on 16 vCPUs, summing to 4.3 min.", "r²SCAN single point with band energies (20 atoms, 60 k-points, bands at 110 k-points): 20 s on 16 vCPUs (AMD EPYC).", "Together these used 92 vCPU-minutes."]}}